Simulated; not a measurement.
{"formula": "Na2CaP2S6·8H2O", "space_group": "C2/c", "property": "Bader charges", "method": {"name": "r²SCAN+rVV10, with Bader's analysis of the density", "program": "our DFT code", "known_error": "In our tests on over 100 crystals, our DFT code's and VASP's mean charges of an element differed by 0.01 e in the median, and by about 0.3 e at most, in perchlorates, where our DFT code's match a calculation with all the electrons."}, "notes": ["A Bader charge is not an oxidation state: in a salt it's usually smaller, and in an alloy it also counts how the atoms share the space.", "Our own script averages the atoms' charges, and gives any maximum of the density on a bond between two like atoms of a non-metal or metalloid to those atoms.", "The remaining notes are on the crystal's structure and ground state.", "The gap in r²SCAN+rVV10 is typically 20 to 30% too narrow, by our tests."], "values": {"mean_charges_e": {"Na": 0.88, "Ca": 1.68, "H": 0.59, "P": 1.39, "O": -1.26, "S": -0.94}, "mean_basin_volumes_Å3": {"Na": 9.1, "Ca": 11.7, "H": 2.2, "P": 11.0, "O": 17.8, "S": 31.8}}, "structure": {"cell": {"a": 14.459, "b": 9.22, "c": 14.057, "beta": 115.59}, "sites": [["Na", "4c", 0.25, 0.25, 0], ["Na", "4e", 0, 0.1712, 0.25], ["Ca", "4e", 0, 0.7468, 0.25], ["H", "8f", 0.0384, 0.3098, 0.9726], ["H", "8f", 0.0535, 0.0218, 0.9197], ["H", "8f", 0.065, 0.0359, 0.6279], ["H", "8f", 0.0838, 0.4404, 0.9403], ["H", "8f", 0.145, 0.5026, 0.7994], ["H", "8f", 0.1375, 0.4378, 0.6971], ["H", "8f", 0.199, 0.0685, 0.8273], ["H", "8f", 0.2173, 0.215, 0.7826], ["P", "8f", 0.1999, 0.2368, 0.5426], ["O", "8f", 0.0074, 0.0422, 0.6469], ["O", "8f", 0.0818, 0.3335, 0.937], ["O", "8f", 0.0952, 0.4597, 0.7338], ["O", "8f", 0.1831, 0.1727, 0.8232], ["S", "8f", 0.0642, 0.326, 0.4471], ["S", "8f", 0.1885, 0.0209, 0.5653], ["S", "8f", 0.2222, 0.1633, 0.316]], "relaxed_in": "r²SCAN+rVV10", "starting_structure": "a measured one from the Crystallography Open Database"}, "ground_state": {"method": "r²SCAN+rVV10", "program": "our DFT code", "energy_above_hull_meV_per_atom": 12, "magnetic_order": "none"}, "run_times": {"this_property": ["Our DFT code, r²SCAN+rVV10 single point with Bader charges (70 atoms, 63 k-points): 43 s on 16 vCPUs (AMD EPYC)."]}}